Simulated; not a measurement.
{"formula": "La2FeIrSi4", "space_group": "Amm2", "property": "relaxed structure and formation energy", "method": {"name": "r²SCAN", "program": "dft", "known_error": "On magnetic metals in our tests, it missed measured formation enthalpies by 0.08 eV per atom and volumes by 2% on average. Its competing phases and elements may have used any of our builds. Put on one zero, their energies agreed within 0.13 meV per atom in nine of ten, but about one magnetic run in fifty ended in another state."}, "notes": ["A learned potential took the relaxation's first steps, and DFT finished it. No distortion of lower symmetry was looked for, except any that an order of spins or orbitals brings, so the crystal may be unstable against one.", "The values with spin–orbit coupling rest on a further run, with no atom moved and the spins started along c. All the others leave it out.", "The hull is built from a list of measured and predicted phases of these elements, in the same method. Most of those were relaxed by a learned potential and then loosely by DFT, which in a few left the potential's cell as it was.", "In our tests the cohesive energies of 22 transition metals missed by 0.4 eV per atom on average, and a compound carries its elements' errors in proportion.", "The states at the Fermi level are averaged over about 0.1 eV.", "A label such as La1 counts that element's sites, in the structure's order.", "Our list of phases has no other structure of this formula, so none was compared.", "r²SCAN puts the magnetic metals Cr, Fe and Co too low in energy beside many of their compounds, so one that has been made can seem unstable, most of all where that element is among its competing phases. In our tests, the formation energies of CoSb, Co₂P, Zr₂Co, HfCo₂, FeGe, FeSi and Cr₃Si lay about 0.1 to 0.2 eV per atom above measured ones, but those of Pt's alloys with Cr or Fe (CrPt₃, FePt, FePt₃ and Fe₃Pt) lay about as far below."], "caution": "Some of these results are doubtful; see the notes after them.", "structure": {"cell": {"a": 4.078, "b": 4.237, "c": 17.31}, "sites": [["La", "2a", 0, 0, 0], ["La", "2b", 0.5, 0, 0.2067], ["Fe", "2a", 0, 0, 0.3521], ["Ir", "2b", 0.5, 0, 0.8535], ["Si", "2a", 0, 0, 0.6395], ["Si", "2a", 0, 0, 0.786], ["Si", "2b", 0.5, 0, 0.4184], ["Si", "2b", 0.5, 0, 0.5652]], "relaxed_in": "r²SCAN", "before_relaxation": {"source": "a calculated one from the Open Quantum Materials Database", "space_group": "Amm2", "cell": {"a": 4.088, "b": 4.211, "c": 17.241}, "sites": [["La", "2a", 0, 0, 0], ["La", "2b", 0.5, 0, 0.208], ["Fe", "2a", 0, 0, 0.3535], ["Ir", "2b", 0.5, 0, 0.8544], ["Si", "2a", 0, 0, 0.6405], ["Si", "2a", 0, 0, 0.7868], ["Si", "2b", 0.5, 0, 0.4198], ["Si", "2b", 0.5, 0, 0.5663]]}}, "values": {"formation_energy_eV_per_atom": -0.783, "energy_above_hull_meV_per_atom": 30, "cohesive_energy_eV_per_atom": 5.57, "band_gap_eV": 0.0, "states_at_fermi_level_per_eV_per_atom": 0.45, "unenhanced_sommerfeld_coefficient_mJ_per_K2_per_mol_of_atoms": 1.06, "density_g_per_cm3": 7.09, "volume_Å3_per_atom": 18.69, "magnetic_order": "antiferromagnetic", "kind_of_order_is_decided_in_this_method": true, "net_moment_μB_per_formula_unit": 0.0, "formation_energy_with_spin_orbit_eV_per_atom": -0.78, "band_gap_with_spin_orbit_eV": 0.0, "states_at_fermi_level_with_spin_orbit_per_eV_per_atom": 0.48, "dimensions_of_bonding": 3, "is_polar": true, "nearest_neighbours_Å": {"Fe–Si": 2.34, "Ir–Si": 2.35, "Si–Si": 2.41, "La–Si": 3.15}, "neighbours": {"La1 and La2": "10 Si at 3.15 to 3.26 Å, 2 Ir at 3.25 to 3.31 Å and 2 Fe at 3.24 to 3.32 Å [1 more Si at 3.67 to 3.71 Å]", "Fe": "4 Si (2 at 2.34 and 2 at 2.41 Å), 4 Ir at 2.94 Å and 4 La (2 at 3.24 and 2 at 3.32 Å)", "Ir": "4 Si (2 at 2.35 and 2 at 2.40 Å), 4 Fe at 2.94 Å and 4 La (2 at 3.25 and 2 at 3.31 Å)", "Si1 and Si4": "3 Si at 2.41 to 2.54 Å and 6 La at 3.15 to 3.24 Å", "Si2 and Si3": "2 Ir at 2.35 to 2.40 Å, 2 Fe at 2.34 to 2.41 Å, 1 Si at 2.54 Å and 4 La at 3.25 to 3.26 Å [1 more La at 3.67 to 3.71 Å]"}, "lowest_mixture_of_other_formulas": [{"formula": "La2IrSi3", "space_group": "P6/mmm", "share_of_atoms": 0.75, "formation_energy_eV_per_atom": -0.992, "structure_is_by_analogy": true}, {"formula": "FeSi", "space_group": "P2_13", "share_of_atoms": 0.25, "formation_energy_eV_per_atom": -0.276, "structure_is_from": "the Materials Project"}], "energy_above_that_mixture_meV_per_atom": 30}, "notes_on_the_results": {"notes": ["The formation energy is relative to double hcp La, ferromagnetic bcc Fe, fcc Ir and diamond Si.", "Only some starts reach its moments, and DFT often gives such a metal moments that the real one lacks, so this one's may not be real."]}, "run_times": {"relaxation_and_ground_state": ["The learned potential PET-OMat, first guess at the structure, which DFT may not use (8 atoms): 9 s on 4 vCPUs (AMD EPYC).", "r²SCAN single point, 13 runs (8 atoms): from 13 s (336 k-points, light settings) to 41 s (320 k-points, spin-polarised, light settings) on 4 vCPUs (AMD EPYC), summing to 5.4 min.", "r²SCAN single point, 13 runs (spin-polarised): from 17 s (16 atoms, 160 k-points, light settings) to 71 s (16 atoms, 288 k-points) on 16 vCPUs (AMD EPYC), summing to 7.5 min.", "r²SCAN relaxation, 8 runs: from 12 s (8 atoms, 270 k-points, 6 steps) to 81 s (16 atoms, 120 k-points, spin-polarised, 7 steps) on 16 vCPUs (AMD EPYC), summing to 5.4 min.", "r²SCAN single point with band energies (16 atoms, 288 k-points, bands at 152 k-points, spin-polarised): 2.6 min on 16 vCPUs (Intel Xeon).", "r²SCAN single point with density of states (16 atoms, 80 k-points, 640-point k-mesh for the density of states, spin-polarised): 56 s on 16 vCPUs (AMD EPYC).", "r²SCAN+SOC single point with density of states (16 atoms, 80 k-points, 640-point k-mesh for the density of states): 2.0 min on 16 vCPUs (AMD EPYC).", "Together these used 5.3 vCPU-hours."]}}